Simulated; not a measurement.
{"formula": "Pt6AlGe", "space_group": "I-42m", "property": "Bader charges", "method": {"name": "r²SCAN, with Bader's analysis of the density", "program": "our DFT code", "known_error": "In our tests on over 100 crystals, our DFT code's and VASP's mean charges of an element differed by 0.01 e in the median, and by about 0.3 e at most, in perchlorates, where our DFT code's match a calculation with all the electrons."}, "notes": ["A Bader charge is not an oxidation state: in a salt it's usually smaller, and in an alloy it also counts how the atoms share the space.", "Our own script averages the atoms' charges, and gives any maximum of the density on a bond between two like atoms of a non-metal or metalloid to those atoms.", "Electrons between the atoms, as in an electride, count as an atom's unless the density has a maximum there.", "The values leave out spin–orbit coupling."], "caution": "The crystal's structure or ground state is in some doubt; see the notes after the results.", "structure": {"cell": {"a": 5.499, "c": 7.947}, "sites": [["Pt", "4c", 0, 0.5, 0], ["Pt", "8i", 0.1976, 0.1976, 0.2546], ["Al", "2a", 0, 0, 0], ["Ge", "2b", 0, 0, 0.5]], "relaxed_in": "r²SCAN", "starting_structure": "a calculated one, made by putting other elements into a structure from the Materials Project or the Crystallography Open Database and relaxing it with the learned potential PET-OMat"}, "values": {"mean_charges_e": {"Pt": -0.52, "Al": 2.19, "Ge": 0.93}, "mean_basin_volumes_Å3": {"Pt": 17.4, "Al": 5.0, "Ge": 10.9}}, "ground_state": {"method": "r²SCAN", "program": "our DFT code", "energy_above_hull_meV_per_atom": 10, "magnetic_order": "none"}, "notes_on_the_results": {"notes": ["The remaining notes are on the crystal's structure and ground state.", "Learned potentials relaxed some other structures of this formula and put them higher, and DFT didn't calculate them, so one may still be lower."]}, "run_times": {"this_property": ["Our DFT code, r²SCAN single point with Bader charges (8 atoms, 9×9×9 k-mesh): 29 s on 4 vCPUs (AMD EPYC)."]}}